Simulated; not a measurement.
{"formula": "CsIn3", "space_group": "I-4m2", "property": "Raman spectrum", "method": {"name": "harmonic modes at Γ, from force constants, Born charges and Raman tensors by perturbation theory in r²SCAN, with Placzek's formula for a powder's areas at 532 nm and 300 K, off resonance", "program": "The DFT code, with our own scripts for the modes, their symmetries and their areas", "known_error": "In our tests on 40 insulators, half of 110 measured Raman lines were met within 1.4%, and nine in ten within 7%."}, "notes": ["Strongest means of largest area. Widths aren't calculated, and a narrow line may stand taller.", "Polar modes are given at their transverse frequencies, with only the Raman area that is scattered within about 15 cm⁻¹ of those. Their longitudinal and oblique waves scatter at other frequencies, and are left out of the lines, the total and the shares.", "Stability away from Γ wasn't calculated."], "caution": "Some of these results are doubtful; see the notes after them.", "structure": {"cell": {"a": 7.128, "c": 16.921}, "sites": [["Cs", "2a", 0, 0, 0], ["Cs", "4f", 0, 0.5, 0.1271], ["In", "2b", 0, 0, 0.5], ["In", "8i", 0.2068, 0, 0.221], ["In", "8i", 0.3035, 0, 0.3911]], "relaxed_in": "r²SCAN", "starting_structure": "a measured one from the Crystallography Open Database"}, "values": {"lines_allowed_by_symmetry": 22, "strongest_line_cm-1": null, "strongest_line_percent_of_area": null, "strongest_line_efficiency_1e-9_per_cm_per_sr": null, "total_efficiency_1e-9_per_cm_per_sr": null, "lines": [{"frequency_cm-1": 33, "symmetry": "E", "area_percent_of_strongest": null, "kinetic_energy_and_motion": "Cs 69%, In 31%"}, {"frequency_cm-1": 39, "symmetry": "E", "area_percent_of_strongest": null, "kinetic_energy_and_motion": "In 85%, Cs 15%"}, {"frequency_cm-1": 41, "symmetry": "B2", "area_percent_of_strongest": null, "kinetic_energy_and_motion": "Cs 82%, In 18%"}, {"frequency_cm-1": 45, "symmetry": "E", "area_percent_of_strongest": null, "kinetic_energy_and_motion": "Cs 67%, In 33%"}, {"frequency_cm-1": 50, "symmetry": "E", "area_percent_of_strongest": null, "kinetic_energy_and_motion": "In 71%, Cs 29%"}, {"frequency_cm-1": 51, "symmetry": "B1", "area_percent_of_strongest": null, "kinetic_energy_and_motion": "In 100%"}, {"frequency_cm-1": 52, "symmetry": "A1", "area_percent_of_strongest": null, "kinetic_energy_and_motion": "Cs 96%"}, {"frequency_cm-1": 55, "symmetry": "E", "area_percent_of_strongest": null, "kinetic_energy_and_motion": "Cs 51%, In 49%"}, {"frequency_cm-1": 64, "symmetry": "E", "area_percent_of_strongest": null, "kinetic_energy_and_motion": "In 60%, Cs 40%"}, {"frequency_cm-1": 66, "symmetry": "B2", "area_percent_of_strongest": null, "kinetic_energy_and_motion": "Cs 88%"}, {"frequency_cm-1": 73, "symmetry": "A1", "area_percent_of_strongest": null, "kinetic_energy_and_motion": "In 97%"}, {"frequency_cm-1": 96, "symmetry": "B1", "area_percent_of_strongest": null, "kinetic_energy_and_motion": "In 100%"}, {"frequency_cm-1": 101, "symmetry": "E", "area_percent_of_strongest": null, "kinetic_energy_and_motion": "In 99%"}, {"frequency_cm-1": 105, "symmetry": "B2", "area_percent_of_strongest": null, "kinetic_energy_and_motion": "In 98%"}, {"frequency_cm-1": 108, "symmetry": "A1", "area_percent_of_strongest": null, "kinetic_energy_and_motion": "In 99%"}, {"frequency_cm-1": 120, "symmetry": "E", "area_percent_of_strongest": null, "kinetic_energy_and_motion": "In 100%"}, {"frequency_cm-1": 122, "symmetry": "B2", "area_percent_of_strongest": null, "kinetic_energy_and_motion": "In 100%"}, {"frequency_cm-1": 132, "symmetry": "B2", "area_percent_of_strongest": null, "kinetic_energy_and_motion": "In 99%"}, {"frequency_cm-1": 153, "symmetry": "E", "area_percent_of_strongest": null, "kinetic_energy_and_motion": "In 100%"}, {"frequency_cm-1": 160, "symmetry": "A1", "area_percent_of_strongest": null, "kinetic_energy_and_motion": "In 100%"}, {"frequency_cm-1": 177, "symmetry": "A1", "area_percent_of_strongest": null, "kinetic_energy_and_motion": "In 100%"}, {"frequency_cm-1": 192, "symmetry": "B2", "area_percent_of_strongest": null, "kinetic_energy_and_motion": "In 100%"}], "optical_modes_by_where_symmetry_allows_them": {"Raman": "5A1 + 2B1", "Raman and infrared": "6B2 + 9E", "neither Raman nor infrared": "2A2"}, "mean_electronic_permittivity": 36.17}, "ground_state": {"method": "r²SCAN", "program": "dft", "energy_above_hull_meV_per_atom": 0, "magnetic_order": "none"}, "notes_on_the_results": {"notes": ["In r²SCAN the crystal has almost no gap, so any laser would be in resonance.", "In r²SCAN the least direct gap is only 0.32 eV, under our limit of 0.7 eV, below which a response of third order depends strongly on the gap, and may not be converged. So the lines' areas are unsettled, and nothing that rests on them counts as a value.", "Its lines under 50 cm⁻¹ aren't counted among the strongest, in the shares or in the efficiencies. They lie close to the laser's own line, and their areas go nearly as the inverse square of an unsure frequency. As calculated, and in percent of the strongest line above 50 cm⁻¹, those areas are under 1 at 33, 5 at 39, 10 at 41, 2 at 45 and 3 at 50 cm⁻¹.", "By the unsettled areas, the line of largest area above 50 cm⁻¹, at 108 cm⁻¹ and of symmetry A1, has an efficiency of 1696962 × 10⁻⁹ per cm and steradian, and 37% of the area of all the transverse lines above 50 cm⁻¹. Together, they have 4611858 × 10⁻⁹ per cm and steradian.", "In the vibration at 108 cm⁻¹, with the largest move of an atom taken as 0.1 Å, the first-order changes of length include −0.05 to +0.15 Å for In–In (2.80 to 3.15 Å long, and changing most at 2.96).", "For the three strongest lines above 50 cm⁻¹ by the unsettled areas, the sites with at least 15% of the kinetic energy are: In2 (57%) and In3 (42%) in the A1 line at 108 cm⁻¹; In2 (51%) and In3 (46%) in the A1 line at 73 cm⁻¹; In1 (60%), In2 (22%) and In3 (16%) in the B2 line at 105 cm⁻¹. An element's sites are numbered in the structure's order.", "With a least direct gap of only 0.32 eV in r²SCAN, the Raman strengths are rough, and in our test a gap of 1.2 eV gave ZnO the wrong strongest line. They grow fast as a gap narrows, so any error in the gap shows in them, and a laser of 2.33 eV that is near the real gap, or above it, gives other strengths, by resonance.", "The remaining notes are on the crystal's structure and ground state.", "In r²SCAN, a gap as narrow as this crystal's is often half the real one, or less."]}, "run_times": {"this_property": ["r²SCAN DFPT Γ-point phonons, permittivity and Born charges with their ground state (12 atoms, 147 k-points, 1,176-point k-mesh for the density and further k-points of its own for the field's response): 8.8 min on 16 vCPUs (AMD EPYC).", "r²SCAN DFPT Raman tensors and χ⁽²⁾ with their ground state (12 atoms, 4×4×4 k-mesh, 8×8×8 k-mesh for the density and further k-points of its own for the field's response): 3.3 h on 16 vCPUs (Intel Xeon).", "Together these used 55 vCPU-hours."]}}